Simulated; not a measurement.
{"formula": "Mg2Ni3In3", "space_group": "P6_3/mcm", "property": "relaxed structure and formation energy", "method": {"name": "r²SCAN", "program": "dft", "known_error": "On alloys and other crystals with few anions or none in our tests, it missed measured formation enthalpies by 0.05 eV per atom and volumes by 1.5% on average. Its competing phases and elements may have used any of our builds. Put on one zero, their energies agreed within 0.13 meV per atom in nine of ten, but about one magnetic run in fifty ended in another state."}, "notes": ["A learned potential took the relaxation's first steps, and DFT finished it. No distortion of lower symmetry was looked for, except any that an order of spins or orbitals brings, so the crystal may be unstable against one.", "The hull is built from a list of measured and predicted phases of these elements, in the same method. Most of those were relaxed by a learned potential and then loosely by DFT, which in a few left the potential's cell as it was.", "In our tests the cohesive energies of 22 transition metals missed by 0.4 eV per atom on average, and a compound carries its elements' errors in proportion.", "The states at the Fermi level are averaged over about 0.1 eV.", "The formation energy is relative to hcp Mg, ferromagnetic fcc Ni and tetragonal In.", "Our list of phases has no other structure of this formula, so none was compared."], "structure": {"cell": {"a": 7.495, "c": 5.468}, "sites": [["Mg", "4d", "1/3", "2/3", 0], ["Ni", "6g", 0.3937, 0, 0.25], ["In", "6g", 0.7426, 0, 0.25]], "relaxed_in": "r²SCAN", "before_relaxation": {"source": "a calculated one from the Alexandria database", "space_group": "P6_3/mcm", "cell": {"a": 7.565, "c": 5.566}, "sites": [["Mg", "4d", "1/3", "2/3", 0], ["Ni", "6g", 0.3943, 0, 0.25], ["In", "6g", 0.7436, 0, 0.25]]}}, "values": {"formation_energy_eV_per_atom": -0.14, "energy_above_hull_meV_per_atom": 79, "cohesive_energy_eV_per_atom": 3.21, "band_gap_eV": 0.0, "states_at_fermi_level_per_eV_per_atom": 0.32, "unenhanced_sommerfeld_coefficient_mJ_per_K2_per_mol_of_atoms": 0.76, "density_g_per_cm3": 7.11, "volume_Å3_per_atom": 16.62, "magnetic_order": "none", "dimensions_of_bonding": 3, "is_polar": false, "nearest_neighbours_Å": {"Ni–In": 2.6, "Mg–Ni": 2.68}, "neighbours": {"Mg": "6 Ni at 2.68 Å, 2 Mg at 2.73 Å and 6 In at 3.14 Å", "Ni": "5 In (2 at 2.60, 1 at 2.62 and 2 at 2.92 Å) and 4 Mg at 2.68 Å", "In": "5 Ni (2 at 2.60, 1 at 2.62 and 2 at 2.92 Å), 4 Mg at 3.14 Å and 6 In (2 at 3.34 and 4 at 3.35 Å)"}, "shortest_distances_of_other_pairs_Å": {"Ni–Ni": 3.16}, "lowest_mixture_of_other_formulas": [{"formula": "MgNiIn", "space_group": "Fddd", "share_of_atoms": 0.75, "formation_energy_eV_per_atom": -0.218, "structure_is_from": "Alexandria"}, {"formula": "NiIn", "space_group": "P6/mmm", "share_of_atoms": 0.25, "formation_energy_eV_per_atom": -0.222, "structure_is_from": "the Materials Project"}], "energy_above_that_mixture_meV_per_atom": 79}, "notes_on_the_results": {"notes": ["No lower state came from starting with parallel spins."]}, "run_times": {"relaxation_and_ground_state": ["The learned potential PET-OMat, first guess at the structure, which DFT may not use (16 atoms): 10 s on 4 vCPUs (AMD EPYC).", "r²SCAN single point, 5 runs (16 atoms): from 21 s (175 k-points, light settings) to 47 s (441 k-points) on 4 vCPUs (Intel Xeon), summing to 2.9 min.", "r²SCAN relaxation (16 atoms, 175 k-points, 5 steps): 6 s on 16 vCPUs (AMD EPYC).", "r²SCAN single point with band energies (16 atoms, 189 k-points, bands at 96 k-points): 23 s on 16 vCPUs (AMD EPYC).", "Together these used 20 vCPU-minutes."]}}